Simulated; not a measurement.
{"formula": "SrP2O6", "space_group": "P2_1/c", "property": "effective masses", "method": {"name": "r²SCAN without spin–orbit coupling or phonons, as the bare bands' conductivity masses, averaged over each edge's carriers at 300 K", "program": "The DFT code and BoltzTraP2 26.3.1", "known_error": "We have no test on bands as narrow as its holes', whose masses depend strongly on the functional, and whose real carriers often hop as small polarons, while in our tests the electrons' masses of 12 semiconductors were 8% off HSE06's."}, "notes": ["A carrier's mass is the harmonic mean over directions.", "The distance to the next band is the least at one k-point, among the states within 0.1 eV of the edge.", "A density-of-states mass gives the effective density of states at 300 K, and can lie under the conductivity mass where a band isn't parabolic.", "Values are capped at 50 mₑ. A heavier mass is only rough, and the interpolation's noise can make it far too light.", "Coordinates of k are in the reciprocal axes of the conventional cell.", "The remaining notes are on the crystal's structure and ground state.", "The gap in r²SCAN is typically 20 to 30% too narrow, by our tests."], "caution": "Some of these results are doubtful; see the notes after them.", "structure": {"cell": {"a": 7.207, "b": 7.958, "c": 17.441, "beta": 90.61}, "sites": [["Sr", "4e", 0.017, 0.159, 0.3259], ["Sr", "4e", 0.482, 0.6155, 0.1035], ["P", "4e", 0.1381, 0.1965, 0.54], ["P", "4e", 0.2287, 0.0154, 0.1427], ["P", "4e", 0.2584, 0.711, 0.9101], ["P", "4e", 0.3715, 0.5139, 0.3065], ["O", "4e", 0.0685, 0.0573, 0.1921], ["O", "4e", 0.077, 0.7437, 0.9587], ["O", "4e", 0.1759, 0.0546, 0.5939], ["O", "4e", 0.1894, 0.1782, 0.4579], ["O", "4e", 0.229, 0.5928, 0.8444], ["O", "4e", 0.2367, 0.1348, 0.0693], ["O", "4e", 0.2406, 0.6611, 0.6141], ["O", "4e", 0.2938, 0.6017, 0.3819], ["O", "4e", 0.3025, 0.5933, 0.2346], ["O", "4e", 0.3407, 0.1698, 0.818], ["O", "4e", 0.4119, 0.6613, 0.9638], ["O", "4e", 0.4129, 0.0638, 0.189]], "relaxed_in": "r²SCAN", "starting_structure": "a measured one from the Crystallography Open Database"}, "values": {"electron_mass_mₑ": 0.53, "electron_masses_by_direction_mₑ": {"along a": 0.52, "along b": 0.53, "normal to the ab plane": 0.55}, "electron_density_of_states_mass_mₑ": 0.53, "effective_density_of_conduction_states_at_300_K_per_cm3": 9.6e+18, "conduction_bottom_at": "Γ", "distance_to_the_next_conduction_band_eV": 0.31, "hole_mass_mₑ": 20, "hole_masses_by_direction_mₑ": {"along c": 10, "along b": 21, "along a": "over 50"}, "hole_density_of_states_mass_mₑ": 15, "effective_density_of_valence_states_at_300_K_per_cm3": 1.4e+21, "valence_top_at": "near k = (0, 0.3, 0)", "distance_to_the_next_valence_band_eV": 0.0}, "ground_state": {"method": "r²SCAN", "program": "dft", "energy_above_hull_meV_per_atom": 0, "magnetic_order": "none"}, "notes_on_the_results": {"notes": ["Holes, whose edge lies at a point near k = (0, 0.3, 0): 10.4 mₑ along c, 20.7 along b and 170 along a, with a harmonic mean of 20.0. Their density-of-states mass, with all bands and valleys, is 14.6 mₑ. At the edge's own wavevector, the next band lies 0.05 eV lower. Among the states within 0.1 eV of the edge, that vertical distance falls to zero.", "The interpolation failed our checks on a uniform k-mesh of 60 points, so these masses are from one of 168, with any finer points near the band edges.", "A check of the slopes at some points suggests that the interpolation makes the holes about 8% too heavy."]}, "run_times": {"this_property": ["r²SCAN single point with band energies, 14 runs (72 atoms, 12 k-points): from 16 s (bands at 1 k-point) to 5.0 min (bands at 320 k-points) on 16 vCPUs (AMD EPYC), summing to 39 min.", "BoltzTraP2, band interpolation and Boltzmann transport (72 atoms, 21 bands, 336 irreducible k-points): 22 s on 4 vCPUs (AMD EPYC).", "BoltzTraP2, band interpolation and Boltzmann transport (72 atoms, 21 bands, 1,154 irreducible k-points): 58 s on 32 vCPUs (AMD EPYC).", "Together these used 11 vCPU-hours."]}}